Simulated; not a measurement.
{"property": "binding energies and charge levels of a defect pair", "host": "rutile SnO₂", "formula": "SnO2", "space_group": "P4_2/mnm", "defect": "Ga on a site of Sn next to Ga on a site of Sn", "symbol": "Ga_Sn–Ga_Sn", "method": "The defects' values and the gaps are calculated by DFT, and not measured. The main ones are the hybrid HSE06's, with PBE0's and r²SCAN's beside them where those were obtained. The program is the DFT code, a plane-wave PAW code, at 420 eV, with one mean-value k-point in each supercell. In every functional the cell is held at r²SCAN's lattice, and the host's sites and the distances between them are r²SCAN's. At each charge r²SCAN relaxed many starts in the small cell (sites, bonds made or broken, spins and random moves), and the best of those in the main cell. HSE06 then relaxed the best few at the charges that might be stable, with further starts where a carrier might settle on one atom. PBE0, whose gap is wider, relaxed HSE06's lowest states again. Charged cells have Kumagai and Oba's correction (Phys. Rev. B 89, 195205), by our own code, with the static permittivity. Band edges are the perfect crystal's in the same functional, a hybrid's from a coarse mesh plus r²SCAN's change to a fine one, and they aren't shifted to the measured gap. As a check of the size, r²SCAN's lowest structures were relaxed again in the large cell. There is no spin–orbit coupling, dispersion term or vibrational energy. Each run's spin is collinear and fixed. Open shells with no net spin were tried only on dangling bonds in a covalent crystal, or where some moments had turned over by themselves. Holes on separate anions were mostly tried only with parallel spins, so their net spin is undecided.", "known_error": "Against 60 measured levels of pairs, most of them in Si and none a deep one in an oxide, this method's HSE06 missed by 0.09 eV on average and by at most 0.42, so close levels or spins may be in the wrong order, and 14 of the 60 came out metastable or at or beyond a band's edge. Against 18 measured binding energies HSE06 missed by 0.21 eV on average and by at most 0.74, nearly always binding too strongly. Other functionals' values weren't checked against measurements. Levels in wide-gap oxides and nitrides are probably less sure, since they move with the share of exact exchange. The large cell moved about 95% of r²SCAN's levels and bindings by 0.09 eV or less, though it tends to move a layered host's further. Searching 61 defects again, with three times the random moves, found a lower state in HSE06 for 5 of them, by 0.2 to 0.5 eV, and at 7 of 183 stable charges.", "definitions": "The two parts are nearest neighbours of their kinds of site, and an interstitial lies beside its partner or on an atom beside it. A binding energy is the separate parts' energy less the pair's, so it's positive where they attract. At a fixed charge the parts share it in the cheapest way that their counted states allow, which may leave a hole (h⁺) or an electron (e⁻) to the crystal. At a given Fermi level each has its own stable charge, and electrons come and go at that level. A neutral defect is the lowest of its neutral state and its charged ones with their carriers given to the crystal, at the band's edge or self-trapped. Each charge has the lowest sites, shape and spin that were found for it, so a level may join states on unlike sites. Levels are thermodynamic. Stable charges, structures and unlabelled values are HSE06's. A level at or just beyond an edge is of a localised state, and may lie inside the real gap, above all where HSE06's is too narrow. Another functional's values are for the same charges, from its own valence band, and may lie outside its own gap. They're left out where no such state was obtained in it, or its lowest isn't counted. A state isn't counted if a carrier has over 30% of its weight spread on the far half of the atoms, so shallow, hydrogen-like levels are missing, and such a donor or acceptor shows as charged across the gap. Nor is one in which the host breaks down at an extreme charge, by joining its anions with more holes than the parts bring or by further atoms leaving their sites, though most that have a milder charge's shape do count, as do most pairs with v_O at +2. Such states weren't searched in full. A state's energy is its cell's less the perfect cell's, with its electrons exchanged at the valence band's top and no reservoir for its atoms. Its nearest atoms are in Å from its middle. An atom's moment is the spin in its share of the cell, which can be a neighbour's dangling bond's. A small v is a vacancy.", "notes_with_values_in_HSE06_unless_they_name_another_method": ["Some of these results are doubtful; see the notes after them."], "band_gap_eV": {"HSE06": 2.84, "PBE0": 3.55, "r2SCAN": 1.77}, "binding_energies": {"at_fixed_charge": [{"reaction": "Ga_Sn(0) + Ga_Sn(+1) → Ga_Sn–Ga_Sn(+1)", "doubt": "Undecided, since in HSE06 it would move by +0.9 eV with the rearranged states that aren't counted.", "binding_eV": {"HSE06": 0.27, "PBE0": 0.28}}, {"reaction": "Ga_Sn(0) + Ga_Sn(0) → Ga_Sn–Ga_Sn(0)", "binding_eV": {"HSE06": 0.34, "PBE0": 0.34, "r2SCAN": -0.05, "r2SCAN_in_the_large_cell": -0.04}}, {"reaction": "Ga_Sn(-1) + Ga_Sn(0) → Ga_Sn–Ga_Sn(-1)", "binding_eV": {"HSE06": 0.38, "PBE0": 0.38, "r2SCAN": 0.09, "r2SCAN_in_the_large_cell": 0.12}}, {"reaction": "Ga_Sn(-1) + Ga_Sn(-1) → Ga_Sn–Ga_Sn(-2)", "binding_eV": {"HSE06": -0.38, "PBE0": -0.38, "r2SCAN": -0.39, "r2SCAN_in_the_large_cell": -0.38}}], "by_fermi_level_in_HSE06": [{"fermi_level": "the valence band's top", "reaction": "Ga_Sn(+1) + Ga_Sn(+1) + e⁻ → Ga_Sn–Ga_Sn(+1)", "doubt": "Undecided, since in HSE06 it would move by +2.0 eV with the rearranged states that aren't counted.", "binding_eV": {"HSE06": -0.08}}, {"fermi_level": "mid-gap", "reaction": "Ga_Sn(-1) + Ga_Sn(-1) → Ga_Sn–Ga_Sn(-1) + e⁻", "binding_eV": {"HSE06": -0.36}}, {"fermi_level": "the conduction band's bottom", "reaction": "Ga_Sn(-1) + Ga_Sn(-1) → Ga_Sn–Ga_Sn(-2)", "binding_eV": {"HSE06": -0.38}}], "between_neutral_defects_in_HSE06": {"binding_eV": {"HSE06": 0.34}, "with_their_carriers_in_the_crystal": []}, "further_apart_in_r2SCAN": {"charge": -2, "about": "Some pairings beyond nearest neighbours, on the nearest pair's kinds of site, each relaxed once at its spin, with no search. A negative energy means that it's bound more strongly.", "pairings": [{"sites_apart_Å": 4.76, "energy_above_the_nearest_pair_eV": {"r2SCAN": -0.15}}, {"sites_apart_Å": 4.76, "energy_above_the_nearest_pair_eV": {"r2SCAN": -0.13}}]}}, "stable_charges_in_HSE06": [1, 0, -1, -2], "charge_transition_levels": [{"transition": "(+1/0)", "above_valence_band_eV": {"HSE06": 0.3, "PBE0": 0.69}, "below_conduction_band_in_HSE06_eV": 2.54}, {"transition": "(0/-1)", "above_valence_band_eV": {"HSE06": 0.64, "PBE0": 1.03, "r2SCAN": 0.01, "r2SCAN_in_the_large_cell": -0.02}, "below_conduction_band_in_HSE06_eV": 2.2}, {"transition": "(-1/-2)", "above_valence_band_eV": {"HSE06": 1.45, "PBE0": 1.84, "r2SCAN": 0.63, "r2SCAN_in_the_large_cell": 0.63}, "below_conduction_band_in_HSE06_eV": 1.39}], "parts_alone": {"Ga_Sn": {"stable_charges_in_HSE06": [1, 0, -1], "charge_transition_levels": [{"transition": "(+1/0)", "above_valence_band_eV": {"HSE06": 0.36, "PBE0": 0.75}, "below_conduction_band_in_HSE06_eV": 2.48}, {"transition": "(0/-1)", "above_valence_band_eV": {"HSE06": 0.68, "PBE0": 1.08, "r2SCAN": 0.15, "r2SCAN_in_the_large_cell": 0.14}, "below_conduction_band_in_HSE06_eV": 2.16}]}}, "states": [{"method": "HSE06", "charge": 2, "stable_for_fermi_levels_eV": null, "net_spin_μB": 4, "structure": "One Ga lies on a 6-fold site of Sn, with 6 O at 1.89 to 2.35 Å. One Ga lies 0.35 Å from a 6-fold site of Sn, with 6 O at 1.89 to 2.22 Å. Those two atoms are 4.15 Å apart. Its largest moments, in μB, are 0.96 on O, 0.93 on O, 0.92 on O and 0.90 on O.", "energy_eV": {"HSE06": 4493.607}, "of_which_Kumagai_Oba_correction_eV": 0.203}, {"method": "HSE06", "charge": 1, "stable_for_fermi_levels_eV": [0.0, 0.3], "net_spin_μB": 3, "structure": "One Ga lies on a 6-fold site of Sn, with 6 O at 1.91 to 2.26 Å. One Ga lies on a 6-fold site of Sn, with 6 O at 1.91 to 2.19 Å. Those two atoms are 4.07 Å apart. Its largest moments, in μB, are 0.95 on O, 0.92 on O and 0.90 on O.", "energy_eV": {"HSE06": 4493.558}, "of_which_Kumagai_Oba_correction_eV": -0.056, "nearest_atoms": ["Ga -1.29 1.38 -0.75", "Ga 1.29 -1.38 0.75", "O -2.03 2.14 0.83", "O 2.74 -2.61 0.86", "O 0.35 -2.12 -0.74", "O -2.04 2.14 -2.35", "O -2.47 -0.20 -0.76", "O 0.37 -2.06 2.37", "O 0.29 2.58 -0.75", "O 2.15 -0.29 -0.69", "O -0.21 0.30 -2.29", "O -0.13 0.25 0.83", "O 2.20 -0.25 2.38"], "next_state_found": {"method": "HSE06", "higher_by_eV": {"HSE06": 0.1}, "net_spin_μB": 3, "structure": "One Ga lies on a 6-fold site of Sn, with 6 O at 1.91 to 2.19 Å. One Ga lies on a 6-fold site of Sn, with 6 O at 1.98 to 2.09 Å. Those two atoms are 3.92 Å apart. Its largest moments, in μB, are 0.91 on O, 0.91 on O and 0.89 on O."}}, {"method": "HSE06", "charge": 0, "stable_for_fermi_levels_eV": [0.3, 0.64], "net_spin_μB": 2, "structure": "One Ga lies on a 6-fold site of Sn, with 6 O at 1.91 to 2.17 Å. One Ga lies on a 6-fold site of Sn, with 6 O at 1.93 to 2.22 Å. Those two atoms are 4.09 Å apart. Its largest moments, in μB, are 0.93 on O and 0.90 on O.", "energy_eV": {"HSE06": 4493.855}, "of_which_Kumagai_Oba_correction_eV": 0, "nearest_atoms": ["Ga -1.33 1.34 -0.79", "Ga 1.33 -1.34 0.79", "O -2.09 2.10 0.78", "O 2.69 -2.70 0.78", "O -2.09 2.10 -2.39", "O 0.24 2.56 -0.81", "O -2.54 -0.24 -0.81", "O 2.10 -0.31 2.32", "O 0.30 -2.12 2.32", "O 0.32 -2.13 -0.75", "O 2.12 -0.32 -0.75", "O -0.24 0.24 0.73", "O -0.26 0.26 -2.34"], "next_state_found": {"method": "HSE06", "higher_by_eV": {"HSE06": 0.06}, "net_spin_μB": 2, "structure": "One Ga lies on a 6-fold site of Sn, with 6 O at 1.89 to 2.19 Å. One Ga lies on a 6-fold site of Sn, with 6 O at 1.91 to 2.18 Å. Those two atoms are 4.00 Å apart. Its largest moments, in μB, are 0.93 on O and 0.91 on O."}}, {"method": "HSE06", "charge": -1, "stable_for_fermi_levels_eV": [0.64, 1.45], "net_spin_μB": 1, "structure": "One Ga lies on a 6-fold site of Sn, with 6 O at 1.92 to 2.17 Å. One Ga lies on a 6-fold site of Sn, with 6 O at 1.94 to 2.17 Å. Those two atoms are 3.98 Å apart. Its largest moments, in μB, are 0.93 on O.", "energy_eV": {"HSE06": 4494.494}, "of_which_Kumagai_Oba_correction_eV": 0.342, "nearest_atoms": ["Ga 1.27 -1.28 0.84", "Ga -1.27 1.28 -0.84", "O 2.63 -2.64 0.84", "O -2.14 2.15 -2.35", "O 0.27 -2.09 -0.69", "O 2.08 -0.28 -0.69", "O -0.32 0.33 -2.31", "O -2.10 2.11 0.79", "O 2.06 -0.26 2.37", "O 0.25 -2.07 2.37", "O 0.22 2.63 -0.75", "O -2.62 -0.21 -0.74", "O -0.26 0.26 0.78"], "next_state_found": {"method": "HSE06", "higher_by_eV": {"HSE06": 0.16}, "net_spin_μB": 1, "structure": "One Ga lies on a 6-fold site of Sn, with 6 O at 1.94 to 2.18 Å. One Ga lies on a 6-fold site of Sn, with 6 O at 1.95 to 2.17 Å. Those two atoms are 3.27 Å apart. Its largest moments, in μB, are 0.93 on O."}}, {"method": "HSE06", "charge": -2, "stable_for_fermi_levels_eV": [1.45, 2.84], "net_spin_μB": 0, "structure": "One Ga lies on a 6-fold site of Sn, with 6 O at 1.98 to 2.08 Å. One Ga lies on a 6-fold site of Sn, with 6 O at 1.98 to 2.06 Å. Those two atoms are 3.60 Å apart.", "energy_eV": {"HSE06": 4495.94}, "of_which_Kumagai_Oba_correction_eV": 0.997, "nearest_atoms": ["Ga 1.14 -1.15 0.78", "Ga -1.14 1.15 -0.78", "O -0.25 0.25 0.74", "O -0.28 0.28 -2.36", "O 0.29 -2.13 -0.76", "O 2.12 -0.31 -0.76", "O 2.09 -0.29 2.35", "O -2.08 2.09 0.75", "O 0.27 -2.10 2.35", "O 0.26 2.62 -0.81", "O -2.63 -0.24 -0.81", "O -2.08 2.09 -2.36", "O 2.61 -2.62 0.80"], "next_state_found": {"method": "HSE06", "higher_by_eV": {"HSE06": 0.1}, "net_spin_μB": 0, "structure": "One Ga lies on a 6-fold site of Sn, with 6 O at 1.98 to 2.06 Å. One Ga lies on a 6-fold site of Sn, with 6 O at 1.98 to 2.06 Å. Those two atoms are 3.07 Å apart."}}], "search": {"charges_tried": [-4, -3, -2, -1, 0, 1, 2], "r2SCAN_relaxations_in_the_small_cell": 336, "r2SCAN_relaxations_in_the_main_cell": 46, "HSE06_relaxations": 38}, "host_crystal": {"lattice": "relaxed in r²SCAN", "primitive_cell_Å": ["0.0000 0.0000 3.2003", "4.7600 0.0000 0.0000", "0.0000 4.7600 0.0000"], "atoms_Å": ["Sn 0.0000 0.0000 0.0000", "Sn 2.3800 2.3800 1.6002", "O 1.4560 1.4560 0.0000", "O 3.3040 3.3040 0.0000", "O 0.9240 3.8361 1.6002", "O 3.8361 0.9240 1.6002"], "static_permittivity_in_r2SCAN_xx_yy_zz": [11.9, 11.9, 9.6], "supercells": {"small": {"atoms": 72, "nearest_image_Å": 9.6}, "main": {"atoms": 120, "nearest_image_Å": 12.4, "matrix": [[-2, 2, -1], [2, -1, -2], [-2, -2, 1]], "k_point": [0.188, -0.23, 0.25]}, "large": {"atoms": 288, "nearest_image_Å": 16.5}}}, "notes_on_the_results": {"notes_with_values_in_HSE06_unless_they_name_another_method": ["Ga_Sn–Ga_Sn(+1) has a state in which atoms of the host have joined or left their sites to take the further holes, which isn't counted. It would lie under the less positive charges for a Fermi level below 0.91 eV. The state that is given lies 0.88 eV above it.", "Ga_Sn–Ga_Sn(+2) has a state in which atoms of the host have joined or left their sites to take the further holes, which isn't counted. It would lie under the less positive charges for a Fermi level below 0.99 eV."]}, "run_times": ["search of many r²SCAN relaxations, four at a time, in the small cell, 8 runs (72 atoms): 410 to 1,732 s each on 16 vCPUs (AMD EPYC).", "r²SCAN relaxation, in the main cell, 49 runs: 34 to 225 s each on 8 vCPUs (AMD EPYC, Intel Xeon).", "HSE06 band edges, in the primitive cell (6 atoms): 9 s on 32 vCPUs (AMD EPYC).", "r²SCAN band edges, in the primitive cell, 2 runs (6 atoms): 8 s each on 32 vCPUs (AMD EPYC).", "HSE06 relaxation, in the main cell, 39 runs: 6 to 19 s each on one H100.", "r²SCAN relaxation, in the large cell, 6 runs: 4 to 10 s each on one H100.", "PBE0 relaxation, in the main cell, 6 runs: 5 to 9 s each on one H100.", "PBE0 band edges, in the primitive cell (6 atoms): 8 s on 32 vCPUs (AMD EPYC)."]}